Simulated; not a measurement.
{"property": "capture of carriers at a defect's level", "host": "monoclinic HfO₂", "formula": "HfO2", "space_group": "P2_1/c", "defect": "Nb on a site of Hf next to an interstitial F", "symbol": "Nb_Hf–F_i", "level": "(-1/-2)", "series": ["Capture at the levels of Nb_Hf–F_i in monoclinic HfO₂", "Capture at the (-1/-2) level of Nb_Hf in monoclinic HfO₂, alone and with a neighbouring defect", "Capture at the (-1/-2) level of F_i in monoclinic HfO₂, alone and with a neighbouring defect"], "method": "Every value is calculated by DFT, and not measured, in our plane-wave PAW DFT code. Each is under its method's name: the screened hybrid HSE06; DD-r²SCAN, which is r²SCAN with a share of 1/ε∞ = 0.22 of unscreened exact exchange; the middle-range hybrid HISS; or plain r²SCAN, whose gap is too narrow. The cell has 144 sites, on r²SCAN's lattice, with one mean-value k-point and smooth cutoffs centred on 510 eV (HSE06 and HISS) and 570 eV (DD-r²SCAN and r²SCAN). Each charge's start came from a search of many sites, shapes and spins in r²SCAN and HSE06, on an earlier build. HSE06 relaxed those starts. To find two states that a downhill path joins, one charge's structure is then given the other charge and relaxed. Each method relaxed both states at those spins, and followed each along the line through the minima, with closed shells kept unpolarised. Lower electronic states were searched for at both minima's structures, and not at the other points. The points take a looser SCF tolerance than the default, which moved a test's energy by under 0.2 meV. Where the carrier leaves its orbital on the defect, the difference of the two curves is extended as a straight line. Levels have Kumagai and Oba's correction (Phys. Rev. B 89, 195205), and count from that method's own band edges. The ions beyond the cell are added, as a second vibration that a point charge displaces, to the relaxation energies, Huang–Rhys factors, light, barriers and cross-sections. Cross-sections follow Alkauskas, Yan and Van de Walle (Phys. Rev. B 90, 075202), on each method's anharmonic curves. All take HSE06's electron–phonon coupling with the bands within 26 meV of the edge, uncorrected for the cell's charge, and a point charge's Sommerfeld factor at HSE06's harmonic mean mass. That analysis is by our own code. There is no spin–orbit coupling, dispersion term, vibrational entropy or narrowing of the gap by vibrations.", "lab_check": {"result": "This kind missed most of the marks that were set before it was compared with measurements. Only its levels passed. The figures are HSE06's, mostly for Si, Ge and GaN, and no gate oxide or silicon nitride was checked.", "levels": "Passed in HSE06 and DD-r²SCAN, and missed in the other two. 55 of 57 were found, and missed by 0.13 eV on average (10% of the gap), and by up to 0.67. DD-r²SCAN's missed by 0.13, HISS's by 0.18 and r²SCAN's by 0.28. Differences within a host missed by 0.14 eV, which is 90% of their mean size, though those over 0.2 eV had the right sign in 93% of pairs. The only three in oxides (Ga₂O₃ and ZnO) were all about 0.4 eV too shallow (34 to 71% of their depth). HSE06's gaps of GaN and AlN are 8% too narrow, and the other hybrids' 5 to 16% too wide. Oxides' gaps may be further off.", "relaxation_energies": "Missed. 20 were too large by 0.17 eV on average (53% of the measured mean), as an offset and not a factor, and the other hybrids' were larger still. In GaN about 0.07 eV of that comes from how the measured ones are defined. Changes within a host were good to 28%, and those over 0.1 eV had the right sign in 96% of pairs. Ten phonon energies were 37% too low, largely as they leave out the ions beyond the cell.", "light": "Missed. All 16 energies were too low, by 0.45 eV on average (17%; DD-r²SCAN's missed by 12% and HISS's by 11%) and by up to 1.3 in ZnO, though changes over 0.2 eV within a host all had the right sign. Ten widths in GaN were within 11% on average, but their order was unreliable.", "cross_sections": "Missed badly. 30 of 44 got a value. The 16 that release under three times their relaxation energy were off by a median factor of 10, and by up to 10⁵. The other 14 were off by a median factor of about 6,000, and by up to 10¹⁰ or more, nearly all too low, as were all 7 at attractive centres.", "barriers": "Missed. The cross-sections' own had a value for only 11, which missed by 0.02 eV on average, or as much as their size. Of the 16 classical barriers on the curves, 8 were under 0.1 eV, and the rest were 0.12 to 2.3 eV. So a high barrier or a small cross-section here doesn't show that the real capture is slow."}, "known_error": "A random sample, of 69 levels of 25 defects, was repeated in HSE06 in a cell about twice as large, at one k-point. In gaps over 2 eV the levels moved by 0.3% of the gap on average, the relaxation energies by 1.5% of their mean and the barriers by 5% of theirs. In narrower gaps those were 1.3%, 7% and 27%, the last mostly in a few cases. Cross-sections typically moved under twofold, but at worst by over 10⁵ (in Ge). By the later, fuller set of those repeats, about one in nine distances between the minima, and one in seven Huang–Rhys factors, moved by 10% or more. Searching 26 crossings in all coordinates changed their barriers by about 20% of their mean, and lowered 5 by over 0.1 eV. In a small cell, VASP's HSE06 repeated 172 sums of the two relaxation energies to 0.3% of their mean in the wider gaps, and to 0.5% in the narrower. In one more it ended in another electronic state, and was 55% higher. A barrier that rests on an extended curve is rough. Searching 61 defects again, with three times the random moves, found a lower state at 7 of their 183 stable charges (4%).", "definitions": "Q is the mass-weighted distance along the straight line from the higher charge's minimum (x = 0) to the lower's (x = 1). A charge's relaxation energy is its energy at the other's structure above its own minimum. Its phonon energy is from the cell's curvature along Q about that minimum, and its Huang–Rhys factor counts the phonons in its relaxation. A barrier on the curves is the least classical energy at which the two states meet, with the carrier at its band's edge. Tunnelling or a crossing off the line can make a real activation energy far lower, and a repulsive centre's field adds to it. Marcus's is (released − λ)²/4λ, for the mean relaxation energy λ, where the two are within twofold. A capture is inverted if it releases more than the final charge's relaxation energy. Light's energies are vertical ones, between the level and that band's edge. They're given where they lie in the gap and both charges keep the carrier on the defect, and don't show that it glows. A width is at half height, for a Gaussian. It takes one vibration along the line for all those in the cell, and so is narrower than they would give wherever soft and stiff ones both take part. A cross-section is for direct capture by many phonons alone, into one final structure, and is the coefficient over √(3kT/m), with the density-of-states mass. It leaves out capture through excited or hydrogen-like states, other vibrations, Auger capture and light, so a real one can be far larger. The carrier is taken to be in its band, though many oxides trap holes by themselves. A host's atom between the sites, with an empty site beside it, has sometimes just swung aside by about 1 Å, with its bonds whole. A small v is a vacancy.", "notes_with_values_in_HSE06_unless_they_name_another_method": ["In this host HSE06 traps a hole with no defect, about 0.11 eV from its band's edge. So a defect binds one only by as much as its level is deeper than that."], "band_gap_eV": {"HSE06": 5.72, "DD-r²SCAN": 6.58, "HISS": 6.58, "r²SCAN": 4.59}, "level_above_valence_band_eV": {"HSE06": 4.66, "DD-r²SCAN": 5.01, "HISS": 5.19, "r²SCAN": 3.89}, "distance_between_the_minima_u½Å": {"HSE06": 1.71, "DD-r²SCAN": 1.69, "HISS": 1.64, "r²SCAN": 1.71}, "longest_move_of_an_atom_Å": {"HSE06": 0.13, "DD-r²SCAN": 0.13, "HISS": 0.13, "r²SCAN": 0.13}, "part_of_each_relaxation_energy_from_ions_beyond_the_cell_eV": 0.28, "states": [{"charge": -1, "net_spin_μB": 1, "structure_in_HSE06": "One F lies between the sites, with 3 Hf at 2.18 to 2.40 Å and 6 O at 2.27 to 2.60 Å. One Nb lies on a 7-fold site of Hf, with 7 O at 1.97 to 2.35 Å. Those two atoms are 3.29 Å apart.", "relaxation_energy_eV": {"HSE06": 0.94, "DD-r²SCAN": 0.98, "HISS": 1.02, "r²SCAN": 0.85}, "phonon_energy_meV": {"HSE06": 44, "DD-r²SCAN": 46, "HISS": 49, "r²SCAN": 41}, "Huang_Rhys_factor": {"HSE06": 18.0, "DD-r²SCAN": 18.0, "HISS": 18.0, "r²SCAN": 17.0}}, {"charge": -2, "net_spin_μB": 2, "structure_in_HSE06": "One F lies between the sites, with 3 Hf at 2.19 to 2.39 Å and 7 O at 2.29 to 2.83 Å. One Nb lies on a 7-fold site of Hf, with 7 O at 2.07 to 2.32 Å. Those two atoms are 3.26 Å apart.", "relaxation_energy_eV": {"HSE06": 0.92, "DD-r²SCAN": 0.98, "HISS": 1.03, "r²SCAN": 0.8}, "phonon_energy_meV": {"HSE06": 43, "DD-r²SCAN": 45, "HISS": 47, "r²SCAN": 39}, "Huang_Rhys_factor": {"HSE06": 18.0, "DD-r²SCAN": 19.0, "HISS": 19.0, "r²SCAN": 17.0}}], "electron_capture": {"reaction": "Nb_Hf–F_i(-1) + e⁻ → Nb_Hf–F_i(-2)", "centre": "repulsive", "energy_released_eV": {"HSE06": 1.06, "DD-r²SCAN": 1.57, "HISS": 1.39, "r²SCAN": 0.7}, "barrier_rests_on_an_extended_curve_in": "HSE06", "barrier_on_the_curves_eV": {"HSE06": 0.01, "DD-r²SCAN": 0.09, "HISS": 0.03, "r²SCAN": 0.0}, "Marcus's_barrier_eV": {"HSE06": 0.0, "DD-r²SCAN": 0.09, "HISS": 0.03, "r²SCAN": 0.0}, "emitted_light_eV": {"HSE06": 0.13, "DD-r²SCAN": 0.59, "HISS": 0.36}, "absorbed_light_that_frees_the_carrier_eV": {"HSE06": 1.99, "DD-r²SCAN": 2.55, "HISS": 2.41, "r²SCAN": 1.55}, "direct_multiphonon_cross_section_at_300_K_cm²": {"HSE06": 9.6e-17, "DD-r²SCAN": 1.3e-17, "HISS": 4.5e-17, "r²SCAN": 9.6e-17}, "its_range_among_the_hybrids_in_decades": 0.9, "in_HSE06": {"coupling_eV_per_u½Å": 0.038, "coupling_taken_at": "Nb_Hf–F_i(-2)", "Sommerfeld_factor_at_300_K": 0.009, "coefficient_at_300_K_cm³_per_s": 9e-10, "cross_section_cm²": {"150 K": 2.5e-17, "450 K": 1.6e-16}, "its_activation_energy_near_300_K_eV": 0.04}}, "hole_capture": {"reaction": "Nb_Hf–F_i(-2) + h⁺ → Nb_Hf–F_i(-1)", "centre": "attractive", "energy_released_eV": {"HSE06": 4.66, "DD-r²SCAN": 5.01, "HISS": 5.19, "r²SCAN": 3.89}, "barrier_rests_on_an_extended_curve_in": "HSE06, DD-r²SCAN, HISS and r²SCAN", "barrier_on_the_curves_eV": {"HSE06": "over 2.5", "DD-r²SCAN": "over 2.5", "HISS": "over 2.5", "r²SCAN": "over 2.5"}, "Marcus's_barrier_eV": {"HSE06": "over 2.5", "DD-r²SCAN": "over 2.5", "HISS": "over 2.5", "r²SCAN": "over 2.5"}, "emitted_light_eV": {"HSE06": 3.73, "DD-r²SCAN": 4.03, "HISS": 4.17, "r²SCAN": 3.04}, "its_width_at_0_K_eV": {"HSE06": 0.53, "DD-r²SCAN": 0.54, "HISS": 0.56, "r²SCAN": 0.5}, "absorbed_light_that_frees_the_carrier_eV": {"HSE06": 5.59, "DD-r²SCAN": 5.99, "HISS": 6.22}, "doubts_on_the_cross_section": "In HSE06 the capture releases over three times its relaxation energy, where one vibration gives far too little, and other routes usually take over. An attractive centre often captures much faster through its hydrogen-like states.", "direct_multiphonon_cross_section_at_300_K_cm²": {"HSE06": "under 1e-24", "DD-r²SCAN": "under 1e-24", "HISS": "under 1e-24", "r²SCAN": "under 1e-24"}, "in_HSE06": {"coupling_eV_per_u½Å": 0.013, "coupling_taken_at": "Nb_Hf–F_i(-1)", "Sommerfeld_factor_at_300_K": 30.0}}, "agreement_between_methods": {"the_level_lies": {"in the gap's upper half": "HSE06, DD-r²SCAN, HISS and r²SCAN"}, "the_lower_barrier_on_the_curves_is": {"the electron's": "HSE06, DD-r²SCAN, HISS and r²SCAN"}, "the_electron's_capture_is": {"inverted": "HSE06, DD-r²SCAN and HISS", "not inverted": "r²SCAN"}, "the_hole's_capture_is": {"inverted": "HSE06, DD-r²SCAN, HISS and r²SCAN"}, "range_of_λ_among_the_hybrids_as_percent_of_its_mean": 10}, "atoms_in_HSE06": {"orbital_that_takes_the_carrier": "By Löwdin's projections at x = 0.5 and one k-point, which can make like atoms differ, it has 74% on Nb1 (mostly d), and 1% on the half of the atoms that is furthest from the defect.", "bonds_and_near_distances_that_change_most_Å_from_-1_to_-2": ["O2–Nb1 1.984 → 2.084", "O1–Nb1 1.972 → 2.067", "Nb1–O4 2.099 → 2.189", "O3–Nb1 2.087 → 2.174", "Hf4–O4 2.255 → 2.178", "O1–Hf3 2.135 → 2.069"], "columns": "atom | place at x = 0, in Å from the defect's middle | move to x = 1, in Å | moments at x = 0 and 1, in μB | Bader charges likewise", "nearest_atoms": ["F1 | 0.08 0.05 1.64 | -0.02 0.01 -0.03 | 0.00 0.00 | -0.82 -0.82", "Nb1 | -0.08 -0.05 -1.64 | -0.07 0.03 0.00 | 0.77 1.48 | 2.54 2.12", "O1 | 1.46 1.13 -1.29 | 0.08 -0.02 0.01 | 0.01 0.03 | -1.32 -1.34", "O2 | 1.09 -1.40 -2.52 | 0.04 0.00 -0.04 | 0.03 0.05 | -1.30 -1.32", "O3 | 0.91 -1.10 -0.13 | 0.02 -0.05 0.01 | 0.03 0.03 | -1.31 -1.32", "O4 | -1.62 -1.04 -0.63 | -0.10 -0.03 0.08 | 0.02 0.05 | -1.38 -1.41", "Hf1 | -0.93 0.02 3.57 | 0.00 0.00 0.00 | 0.00 0.00 | 2.79 2.78", "O5 | -0.76 1.49 -3.02 | -0.03 0.03 -0.05 | 0.03 0.04 | -1.39 -1.40", "O6 | -1.28 -1.03 -3.23 | -0.04 -0.02 -0.03 | 0.02 0.04 | -1.39 -1.40", "Hf2 | -0.48 -2.08 1.04 | 0.00 0.01 -0.01 | 0.01 0.02 | 2.78 2.77", "O7 | 0.06 -1.74 3.12 | 0.01 0.01 -0.01 | 0.00 0.00 | -1.35 -1.35", "O8 | -1.21 1.58 -0.39 | -0.02 0.02 0.01 | 0.01 0.03 | -1.39 -1.40", "Hf3 | 2.20 0.40 0.57 | -0.02 -0.02 -0.03 | 0.01 0.02 | 2.79 2.78", "O9 | -1.72 1.55 2.23 | 0.00 0.01 0.01 | 0.00 0.00 | -1.39 -1.39", "Hf4 | -2.76 0.47 0.59 | 0.00 -0.01 0.01 | 0.01 0.02 | 2.77 2.77"]}, "curves_in_HSE06": {"columns": "x | Q in u½Å | the cell's energy in eV above its own minimum, of Nb_Hf–F_i(-1) | of Nb_Hf–F_i(-2). Brackets mark a point that the curve leaves out, as one charge's electrons are changing their state there or before it, and a dash one that wasn't obtained.", "points": ["-1.88 | -3.21 | 2.598 | –", "-1.39 | -2.38 | 1.406 | –", "-0.92 | -1.58 | 0.607 | (1.929)", "-0.46 | -0.78 | 0.146 | (1.324)", "0.00 | 0.00 | 0.000 | 0.639", "0.25 | 0.43 | 0.043 | 0.360", "0.50 | 0.86 | 0.168 | 0.160", "0.75 | 1.28 | 0.372 | 0.040", "1.00 | 1.71 | 0.651 | 0.000", "1.47 | 2.51 | 1.343 | 0.138", "1.98 | 3.39 | (2.364) | 0.595", "2.51 | 4.29 | – | 1.394", "3.07 | 5.26 | – | 2.592"]}, "host_crystal": {"primitive_cell_Å": ["5.1136 0.0000 -0.0068", "0.0000 5.1816 0.0000", "-0.8647 0.0000 5.2237"], "supercell_matrix": [[-1, 2, -1], [1, 2, 1], [2, -1, -1]], "nearest_image_Å": 12.4, "means_over_directions_in_r²SCAN": {"optical_permittivity": 4.55, "static_permittivity": 17.6, "mean_longitudinal_optical_phonon_meV": 83}, "masses_of_one_band_and_valley_in_HSE06": {"electron": {"density_of_states": 1.6, "harmonic_mean": 1.3}, "hole": {"density_of_states": 3.1, "harmonic_mean": 2.7}}}, "run_times": ["HSE06 relaxation and search for lower electronic states in our DFT code, 3 runs (145 atoms): 33 to 50 s each on one H100.", "HSE06 in our DFT code: both charges' relaxations, the points of both curves, and the searches for lower electronic states (145 atoms): 314 s on one H100.", "HSE06 relaxation of the perfect supercell, and band edges in the primitive cell, in our DFT code (144 atoms): 19 s on one H200.", "HSE06 electron–phonon couplings with the band edges in our DFT code (145 atoms): 244 s on one H100.", "DD-r²SCAN in our DFT code: both charges' relaxations, the points of both curves, and the searches for lower electronic states (145 atoms): 504 s on one H100.", "DD-r²SCAN relaxation of the perfect supercell, and band edges in the primitive cell, in our DFT code (144 atoms): 26 s on one H200.", "HISS in our DFT code: both charges' relaxations, the points of both curves, and the searches for lower electronic states (145 atoms): 389 s on one H100.", "HISS relaxation of the perfect supercell, and band edges in the primitive cell, in our DFT code (144 atoms): 49 s on one H200.", "r²SCAN in our DFT code: both charges' relaxations, the points of both curves, and the searches for lower electronic states (145 atoms): 1,745 s on 32 vCPUs (AMD EPYC 9755).", "r²SCAN relaxation of the perfect supercell, and band edges in the primitive cell, in our DFT code (144 atoms): 21 s on 32 vCPUs (AMD EPYC)."]}